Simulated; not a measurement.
{"formula": "Tl2InSbBr6", "space_group": "R3", "property": "orbital make-up of the electronic states", "method": {"name": "r²SCAN+rVV10, with Löwdin's projections of the states", "program": "our DFT code", "known_error": "In our tests on 61 crystals, our DFT code and VASP agreed within 0.05 eV on a centre and 1 point on a share nine times in ten, but another choice of orbitals often changes a share by 10 to 60% of itself, and typically moves a centre by 0.1 eV, or by 0.3 for an early metal's d and 0.7 for a metal's p."}, "notes": ["Our DFT code projects the states on free atoms' orbitals, made orthogonal by Löwdin's method, and our own script averages over energy, so counts and shares are approximate.", "A shell's centre is the mean energy of the middle 80% of its filled states, over all its element's atoms, and its marks are the means around their 10% and 90% points. Its count includes its share of the bonds, so a formally empty shell has one too.", "Energies are from the valence-band top, and states are counted down to −17 eV. A shell may have gaps between its marks, so its centre is a mean and needn't be a level. Weight in a distant band can pull a mark far out, and the centre too.", "The shares of the highest filled and the lowest empty state are means over any states that are degenerate with them. Those within 0.3 eV can differ, since a flatter band nearby can outweigh that state.", "The rest of the states lies in shells that aren't named, such as most elements' outer s, or in no orbital, as between the atoms.", "These states are calculated without spin–orbit coupling, which would split Br 4p, In 5p, Sb 5p and Tl 6p.", "The remaining notes are on the crystal's structure and ground state.", "Without spin–orbit coupling, the gap in r²SCAN+rVV10 of a halide of Tl or Pb is typically about 10% too narrow.", "With spin–orbit coupling a gap in r²SCAN+rVV10 is usually too narrow, so it needn't be nearer the real one than the gap without."], "caution": "The crystal's structure or ground state is in some doubt; see the notes after the results.", "structure": {"cell": {"a": 8.378, "c": 16.872}, "sites": [["Tl", "3a", 0, 0, 0], ["Tl", "3a", 0, 0, 0.4676], ["In", "3a", 0, 0, 0.2454], ["Sb", "3a", 0, 0, 0.7245], ["Br", "9b", -0.01, 0.3923, 0.4716], ["Br", "9b", 0.0876, 0.685, 0.294]], "relaxed_in": "r²SCAN+rVV10", "starting_structure": "a calculated one from the Alexandria database"}, "values": {"filled_shells": {"Tl 6s": {"electrons_per_atom": 2.0, "centre_eV": -4.58, "lower_mark_eV": -5.6, "upper_mark_eV": -1.7}, "Tl 6p": {"electrons_per_atom": 0.8, "centre_eV": null, "lower_mark_eV": null, "upper_mark_eV": -2.0}, "In 5s": {"electrons_per_atom": 1.8, "centre_eV": -2.7, "lower_mark_eV": -5.5, "upper_mark_eV": -0.4}, "In 5p": {"electrons_per_atom": 1.0, "centre_eV": null, "lower_mark_eV": null, "upper_mark_eV": -1.8}, "Sb 5s": {"electrons_per_atom": 1.9, "centre_eV": -8.44, "lower_mark_eV": -12.1, "upper_mark_eV": -1.4}, "Sb 5p": {"electrons_per_atom": 2.2, "centre_eV": null, "lower_mark_eV": null, "upper_mark_eV": -2.7}, "Br 4p": {"electrons_per_atom": 5.3, "centre_eV": -2.71, "lower_mark_eV": -4.8, "upper_mark_eV": -1.5}}, "shares_within_0.3_eV_of_the_valence_band_top_percent": {"Br 4p": 46, "In 5s": 35, "Sb 5p": 5, "In 5p": 4, "Sb 5s": 4, "Tl 6s": 2, "Tl 6p": 2, "the rest": 2}, "shares_within_0.3_eV_of_the_conduction_band_bottom_percent": {"Sb 5p": 40, "Br 4p": 18, "In 5p": 17, "Tl 6p": 15, "Sb 5s": 1, "Tl 6s": 1, "the rest": 9}, "shares_of_the_highest_filled_state_percent": {"Br 4p": 44, "In 5s": 36, "In 5p": 7, "Sb 5p": 4, "Sb 5s": 4, "Tl 6s": 2, "Tl 6p": 2, "the rest": 2}, "shares_of_the_lowest_empty_state_percent": {"Sb 5p": 34, "Tl 6p": 26, "Br 4p": 15, "In 5p": 14, "Sb 5s": 1, "Tl 6s": 1, "the rest": 9}}, "ground_state": {"method": "r²SCAN+rVV10", "program": "our DFT code", "energy_above_hull_meV_per_atom": 123, "magnetic_order": "none"}, "notes_on_the_results": {"notes": ["Part of Tl 6p lies far down, among the s bands, which pull its lower mark down to −15.2 eV, and can pull its centre too, which comes out at −4.73 eV, so neither is given as a value.", "Part of In 5p lies far down, among the s bands, which pull its lower mark down to −15.1 eV, and can pull its centre too, which comes out at −5.37 eV, so neither is given as a value.", "Part of Sb 5p lies far down, among the s bands, which pull its lower mark down to −12.8 eV, and can pull its centre too, which comes out at −5.03 eV, so neither is given as a value.", "The remaining notes are on the crystal's structure and ground state.", "The crystal's relaxation moved far from the starting structure."]}, "run_times": {"this_property": ["Our DFT code, r²SCAN+rVV10 single point with density of states (10 atoms, 4×4×4 k-mesh, 9×9×9 k-mesh for the density of states): 64 s on 16 vCPUs (Intel Xeon)."]}}